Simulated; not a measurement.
{"formula": "K3V3O8", "space_group": "P-3m1", "property": "band gap", "method": {"name": "HSE06, without phonons or spin–orbit coupling", "program": "dft", "known_error": "In our tests on seven magnetic oxides of Ti or V, HSE06's gap was 0.9 to 2.2 eV wider than the measured one."}, "notes": ["Whether the gap is direct is judged in the zone of the magnetic cell, which is twice as large as the crystal's primitive cell and folds its bands.", "Excitations within a partly filled d shell can absorb light far below this gap.", "The remaining notes are on the crystal's structure and ground state.", "The measured crystal that matches it was made under high pressure, and may be only metastable at normal pressure.", "r²SCAN+U can choose the wrong magnetic order, or give one to a crystal that really has none."], "structure": {"cell": {"a": 5.641, "c": 7.375}, "sites": [["K", "1a", 0, 0, 0], ["K", "2d", "1/3", "2/3", 0.3152], ["V", "1b", 0, 0, 0.5], ["V", "2d", "1/3", "2/3", 0.743], ["O", "2d", "1/3", "2/3", 0.9662], ["O", "6i", 0.1667, 0.8333, 0.6608]], "relaxed_in": "r²SCAN+U (U = 1 eV on V)", "starting_structure": "a measured one from the Crystallography Open Database"}, "values": {"band_gap_eV": 2.83, "gap_type": "indirect, but nearly direct", "least_direct_gap_eV": 2.84, "sizes_of_the_largest_moments_within_atomic_spheres_μB": {"V": 1.51}}, "ground_state": {"method": "r²SCAN+U", "program": "dft", "energy_above_hull_meV_per_atom": 0, "band_gap_eV": 1.42, "magnetic_order": "antiferromagnetic"}, "run_times": {"this_property": ["HSE06 single point with band energies (28 atoms, 30 k-points, bands at 6 k-points, spin-polarised): 1.8 min on 16 vCPUs (AMD EPYC)."]}}